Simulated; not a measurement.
{"formula": "CaPd2F6", "space_group": "C2/c", "property": "orbital make-up of the electronic states", "method": {"name": "r²SCAN, with Löwdin's projections of the states", "program": "our DFT code", "known_error": "In our tests on 61 crystals, our DFT code and VASP agreed within 0.05 eV on a centre and 1 point on a share nine times in ten, but another choice of orbitals often changes a share by 10 to 60% of itself, and typically moves a centre by 0.1 eV, or by 0.3 for an early metal's d and 0.7 for a metal's p."}, "notes": ["Our DFT code projects the states on free atoms' orbitals, made orthogonal by Löwdin's method, and our own script averages over energy, so counts and shares are approximate.", "A shell's centre is the mean energy of the middle 80% of its filled states, over all its element's atoms, and its marks are the means around their 10% and 90% points. Its count includes its share of the bonds, so a formally empty shell has one too.", "What a shell has below the lowest energy that is counted, as in the 2s bands of N, O and F, is left out, so its count can be short.", "Energies are from the valence-band top, and states are counted down to −12 eV. A shell may have gaps between its marks, so its centre is a mean and needn't be a level. Weight in a distant band can pull a mark far out, and the centre too.", "The shares of the highest filled and the lowest empty state are means over any states that are degenerate with them. Those within 0.3 eV can differ, since a flatter band nearby can outweigh that state.", "The rest of the states lies in shells that aren't named, such as most elements' outer s, or in no orbital, as between the atoms. Most metals' empty p shells aren't projected on, so their neighbours' counts and shares take in part of that weight.", "The empty d shell of Ca is projected on for the shares, and not for the counts.", "The d shell of Ca is wide enough to take in part of the neighbours' states, so its weight in the filled states can be too high."], "caution": "The crystal's structure or ground state is in some doubt; see the notes after the results.", "values": {"filled_shells": {"Pd 4d": {"electrons_per_atom": 8.4, "centre_eV": -1.83, "lower_mark_eV": -6.1, "upper_mark_eV": -0.6}, "F 2p": {"electrons_per_atom": 5.6, "centre_eV": -4.81, "lower_mark_eV": -6.6, "upper_mark_eV": -2.6}}, "shares_within_0.3_eV_of_the_valence_band_top_percent": {"Pd 4d": 81, "F 2p": 12, "the rest": 6}, "shares_within_0.3_eV_of_the_conduction_band_bottom_percent": {"Pd 4d": 65, "F 2p": 27, "Ca 3d": 1, "the rest": 7}, "shares_of_the_highest_filled_state_percent": {"Pd 4d": 81, "F 2p": 13, "the rest": 6}, "shares_of_the_lowest_empty_state_percent": {"Pd 4d": 67, "F 2p": 25, "Ca 3d": 1, "the rest": 7}}, "structure": {"cell": {"a": 12.084, "b": 6.606, "c": 6.889, "beta": 94.35}, "sites": [["Ca", "4e", 0, 0.159, 0.25], ["Pd", "8f", 0.2434, 0.4974, 0.4795], ["F", "8f", 0.0919, 0.4044, 0.4127], ["F", "8f", 0.097, 0.0721, 0.967], ["F", "8f", 0.2476, 0.3513, 0.7327]], "relaxed_in": "r²SCAN", "starting_structure": "a calculated one from the Alexandria database"}, "ground_state": {"method": "r²SCAN", "program": "our DFT code", "energy_above_hull_meV_per_atom": 107, "magnetic_order": "none"}, "notes_on_the_results": {"notes": ["The remaining notes are on the crystal's structure and ground state.", "In our tests on compounds of Rh, Ir, Pd, Pt or Au with oxygen or a halogen, so narrow a gap in r²SCAN was typically 45 to 65% narrower than HSE06's, which may itself be too wide."]}, "run_times": {"this_property": ["Our DFT code, r²SCAN single point with density of states, 2 runs (18 atoms, 5×5×5 k-mesh, 800-point k-mesh for the density of states): 37 to 43 s each on 16 vCPUs (AMD EPYC).", "Of these, the runs added for the analysis of the shells (methods run: r²SCAN) used 9.9 vCPU-minutes.", "Of these, the runs added for the analysis of the band edges (methods run: r²SCAN) used 11 vCPU-minutes.", "A calculation may also rest on runs that weren't added for it."]}}